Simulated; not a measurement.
{"formula": "La3AgAl3Ge2", "space_group": "P-62m", "property": "orbital make-up of the electronic states", "method": {"name": "r²SCAN, with Löwdin's projections of the states", "program": "our DFT code", "known_error": "In our tests on 61 crystals, our DFT code and VASP agreed within 0.05 eV on a centre and 1 point on a share nine times in ten, but another choice of orbitals often changes a share by 10 to 60% of itself, and typically moves a centre by 0.1 eV, or by 0.3 for an early metal's d and 0.7 for a metal's p."}, "notes": ["Our DFT code projects the states on free atoms' orbitals, made orthogonal by Löwdin's method, and our own script averages over energy, so counts and shares are approximate.", "A shell's centre is the mean energy of the middle 80% of its filled states, over all its element's atoms, and its marks are the means around their 10% and 90% points. Its count includes its share of the bonds, so a formally empty shell has one too.", "Energies are from the Fermi level, and states are counted down to −12 eV, or −17 for La 5d, Al 3p, Ge 4s and Ge 4p. A shell may have gaps between its marks, so its centre is a mean and needn't be a level. Weight in a distant band can pull a mark far out, and the centre too.", "Densities of states are of both spins, and are converged to about 5%, except beside narrow peaks and in dips. Those at the Fermi level are averaged over about 0.1 eV, so beside a steep edge they take in its tail.", "The rest of the states lies in shells that aren't named, such as most elements' outer s, or in no orbital, as between the atoms. Most metals' empty p shells aren't projected on, so their neighbours' counts and shares take in part of that weight.", "The d shell of La is wide enough to take in part of the neighbours' states, so its weight in the filled states and at the Fermi level can be too high.", "The f shell of La is empty in the free atom, so its count is mixed in from other states, and its weight in the filled states and at the Fermi level depends much on the projection."], "values": {"filled_shells": {"La 5d": {"electrons_per_atom": 2.2, "centre_eV": -2.28, "lower_mark_eV": -6.9, "upper_mark_eV": -0.3}, "La 4f": {"electrons_per_atom": 0.2, "centre_eV": -1.67, "lower_mark_eV": -5.1, "upper_mark_eV": -0.2}, "Ag 4d": {"electrons_per_atom": 9.6, "centre_eV": -5.77, "lower_mark_eV": -6.3, "upper_mark_eV": -4.9}, "Al 3p": {"electrons_per_atom": 2.1, "centre_eV": -2.78, "lower_mark_eV": -7.3, "upper_mark_eV": -0.6}, "Ge 4s": {"electrons_per_atom": 1.3, "centre_eV": -8.38, "lower_mark_eV": -9.1, "upper_mark_eV": -5.0}, "Ge 4p": {"electrons_per_atom": 2.8, "centre_eV": -2.31, "lower_mark_eV": -4.6, "upper_mark_eV": -1.0}}, "states_at_the_fermi_level_per_eV_per_atom": 0.46, "mean_states_per_eV_per_atom_in_ranges_from_the_fermi_level": {"−1.5 to 0 eV": 0.52, "−0.3 to 0 eV": 0.53, "0 to 0.3 eV": 0.35, "0 to 1.5 eV": 0.61}, "shares_at_the_fermi_level_percent": {"La 5d": 46, "Al 3p": 21, "Ge 4p": 14, "La 4f": 6, "Ag 4d": 3, "Ge 4s": 1, "the rest": 9}, "states_at_the_fermi_level_per_eV_per_atom_of_its_element": {"La 5d": 0.63, "La 4f": 0.076, "Ag 4d": 0.13, "Al 3p": 0.29, "Ge 4s": 0.022, "Ge 4p": 0.29}}, "structure": {"cell": {"a": 7.363, "c": 4.479}, "sites": [["La", "3f", 0.4147, 0, 0], ["Ag", "1a", 0, 0, 0], ["Al", "3g", 0.7727, 0, 0.5], ["Ge", "2d", "1/3", "2/3", 0.5]], "relaxed_in": "r²SCAN", "starting_structure": "a calculated one from the Alexandria database"}, "ground_state": {"method": "r²SCAN", "program": "our DFT code", "energy_above_hull_meV_per_atom": 63, "magnetic_order": "none"}, "notes_on_the_results": {"notes": ["Within 1.5 eV of the Fermi level the density of states, per eV and atom and averaged over about 0.1 eV, is highest (1.30) at +1.05 eV. Within 1.5 eV of the Fermi level it is lowest (0.26) at −0.75 eV."]}, "run_times": {"this_property": ["Our DFT code, r²SCAN single point with density of states (9 atoms, 288 k-points, 1,815-point k-mesh for the density of states): 21 s on 16 vCPUs (AMD EPYC)."]}}